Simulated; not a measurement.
{"film": "amorphous Ga–Zn oxide (Ga:Zn = 1:2)", "defect": "one added F", "series": "Added F atoms in amorphous Ga–Zn oxide (Ga:Zn = 1:2), from site to site", "method": "Plane-wave PAW DFT in our DFT code, at the one k-point (¼, ¼, ¼) and at the film's own fixed lattice. r²SCAN found the structures, with the middle of a smooth cutoff at 330 eV in the searches and then at 540 eV. HSE06, DD-PBE0 and HISS are single points at those structures, at 510 eV. DD-PBE0 has 1/ε∞ = 0.302 of exact exchange, by the film's calculated ε∞, and HISS is a double range-separated hybrid. An even number of electrons was relaxed without spin, and then tested for a lower magnetic state in r²SCAN, but not in the hybrids. \"HSE06, relaxed\" is no single point, but has each structure converged again in HSE06. At each charge DFT relaxed starting structures about the site. Where a first round of those gave a form of the wanted sort, with an even number of electrons, a learned potential proposed more. The lowest form of that sort was taken, which needn't be the lowest in the cell. Where hops were searched, it then settled, step by step, into any lower minimum that it reaches with its charge kept, either over less than 0.2 eV or, if that minimum is no hop away, by a way no higher than its lowest hop. The film wasn't annealed about it. Only the ion F⁻ was searched, between the film's atoms or in the place of an O that it pushes out. The first starts lay within about 3.5 Å of the chosen O, and were followed wherever they relaxed to. A formation energy has the Fermi level at the same method's conduction edge, counts F from ½F₂ at rest, and has Kumagai and Oba's correction for a charge's images. The edges are from a 2×2×2 mesh through Γ. Electrons that spread over more than a quarter of the atoms are the band's, and give no value. Atoms' charges and spins, lengths and harmonic wavenumbers are r²SCAN's, the last with all but the defect's own atoms held. A free energy adds the ideal gases, those atoms' modes and an O₂'s spin states, less the chosen O's three modes for each O of the film that those atoms include or replace, and no other change in the film's vibrations or edges. To see whether the glass itself had relaxed, each of r²SCAN's forms was undone and relaxed, which can miss a gain. A form one hop away wasn't, and may include one. It's the end of a hop that was recorded, and others may end lower. In, Ga and Zn count as bonded to O, F or N within 2.65, 2.35 and 2.5 Å, and to Cl within 0.35 more. Two anions are bonded within 2.1 Å, or 2.3 with Cl. A metal's count of O leaves out an added O₂. Its bond to O is broken or made if it passes that length by 0.15 Å on both sides. Coordinates are in Å from the middle of the defect's anions, or from the O that has most of a lone hole, as are a form's distances to the chosen site and to other forms. The film's change leaves out any atom that is added or taken out, with its bonds.", "film's_making": "The film is modelled by 7 cubic, periodic and stoichiometric cells of 156 atoms, with no surface and no hydrogen of their own. A learned potential cooled each from a melt, at 30 K/ps from 1,900 to 700 K, at no pressure. Most compositions were cooled more slowly, but those like this one then tend to crystallise. 1 more of this film's cells was dropped for beginning to crystallise. r²SCAN relaxed the cells to zero pressure, though a cube keeps a shear stress of about 1 GPa, and aged them: it put a vacancy (neutral, and +2) or a proton at each O, or a hydride beside each metal atom, relaxed, undid that and relaxed again, and kept any form that was over 0.04 eV lower with no O–O or metal–metal bond. A wider search can still find lower ones. A sputtered or ALD film isn't made so, and its structure may differ.", "known_errors": "At 30 sites of ten such defects in three compositions, r²SCAN's search was repeated with up to twice the starts and other random shakes. Of their 55 forms, 51 kept their energy within 0.05 eV. The other four differed by 0.3 to 0.5 eV (20 to 35% of r²SCAN's mean gap), two each way, so a search can miss a lower form. In cells four times as large, relaxed again in r²SCAN at the lower cutoff and with no new search, 55 formation energies moved by 0.13 eV, and 39 levels by 0.12 (root mean squares; both about 9% of that gap). Those of charged added O, of two holes and of two trapped electrons moved by up to 0.5. At the same structures, 16 r²SCAN levels differed in VASP by 0.04 eV, and 47 formation energies by 0.08 (root mean squares; 3 and 6% of that gap).", "lab_check": "No energy or level of this defect in an amorphous film was compared with a measurement, so those and their trends with composition are unchecked. In crystals, the enthalpies of making ZnF₂ and GaF₃ from their metals' oxides and F₂, with O₂ given off, were compared with measured ones, at 298 K and with r²SCAN's harmonic modes. HSE06's were 2.5% off (0.05 eV for each F; a root mean square), within our bar of 0.2 eV, r²SCAN's and DD-PBE0's 3%, and HISS's 6%. HSE06's gap of amorphous InGaZnO₄ is 21% under measured ones, and DD-PBE0's and HISS's are 8 to 9% over.", "cell": {"atoms": "Ga24 Zn48 O84", "side_Å": 12.45, "film's_density_g/cm³": 5.14}, "site": "cell 2, site 134, an O that was chosen at random, apart from its cell's others, though its defect then led to a lower form of the cell", "cell's_gap_eV": {"r²SCAN": 1.62, "HSE06": 2.82, "DD-PBE0": 4.04, "HISS": 3.76, "HSE06, relaxed": 2.85}, "calculated_static_permittivity_in_the_correction": 10.6, "charges": [{"charge": "−1", "starting_structures": "46", "it_is": "a fluoride ion", "its_anions": [{"atom": "F", "its_metals_(and_how_many_O_each_has)": "Ga at 1.96 Å (4 O), Zn at 2.05 Å (3 O), Zn at 2.42 Å (4 O)", "Bader_charge_e": -0.8}], "from_the_chosen_site_Å": 9.04, "film's_change": {"furthest_move": "O by 1.54 Å", "move_over_0.5_Å": "2 O and 1 Zn", "bonds_broken": "3 Zn–O", "bonds_made": "2 Zn–O"}, "atoms_within_3.5_Å_xyz": "F 0.00 0.00 0.00; Ga -1.37 -1.40 0.07; Zn 1.56 1.23 0.48; Zn -0.58 1.11 -2.07; O -1.86 -0.51 -1.67; O -0.97 -1.27 2.01; O 1.94 0.22 2.04; O -1.42 2.27 -0.91; Ga 0.31 -0.23 2.81; O 2.47 -1.40 -0.46; O 0.84 0.19 -3.00; O 2.50 1.56 -1.08; Zn 2.54 -0.18 -1.95; O -0.68 -3.12 -0.33; Zn -3.03 1.13 -0.80; Zn 2.76 -1.51 1.48; Zn -0.79 3.35 0.49", "its_own_atoms'_wavenumbers_cm⁻¹": [397, 266, 162], "formation_energy_eV": {"r²SCAN": -3.19, "HSE06": -3.22, "DD-PBE0": -3.8, "HISS": -3.85, "HSE06, relaxed": -3.23}, "of_which_the_images'_correction_in_r²SCAN_eV": 0.12, "to_add_for_a_free_energy_eV": {"against": "1 bar of F₂", "100 °C": 0.32}}], "notes": ["Adding this defect and undoing it lowered the cell by 0.42 eV in r²SCAN, so the search began again from the lower cell, in which the chosen O may have moved, and all values are counted from that.", "At charge −1, a lower form was kept from the search before that. Its film's change may include the difference between the two cells."], "note_on_the_runs": "A run of rough relaxations has up to four, with the time of all and the steps of the longest.", "run_times": ["rough r²SCAN relaxations of a search, in our DFT code, 49 runs (156 to 157 atoms): 60 to 1,360 s each on 4 vCPUs (AMD EPYC, Intel Xeon).", "relaxations with a learned potential, and not DFT, 3 runs (157 atoms): 5 to 6 s each on one shared H100.", "r²SCAN relaxation and single point, in our DFT code, 5 runs (156 to 157 atoms): 159 to 346 s each on 8 vCPUs (AMD EPYC, Intel Xeon).", "single points in HSE06, DD-PBE0, HISS, with the search for lower states, in our DFT code, 2 runs (156 to 157 atoms): 43 to 58 s each on one H100.", "HSE06 relaxation and single point, in our DFT code, 2 runs (156 to 157 atoms): 19 to 20 s each on one H100.", "r²SCAN force constants by finite differences, in our DFT code, 2 runs (156 to 157 atoms): 163 to 169 s each on 8 vCPUs (AMD EPYC).", "the molecule F₂ in each method, with its modes, in our DFT code (2 atoms): 195 s on 8 vCPUs (AMD EPYC).", "single points in r²SCAN, HSE06, DD-PBE0, HISS, with the search for lower states, in our DFT code (156 atoms): 102 s on one H100.", "single points in HSE06, with the search for lower states, in our DFT code (156 atoms): 37 s on one H100."]}